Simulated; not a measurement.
{"formula": "Ca10V3O12(PO4)3F2", "space_group": "P-6", "property": "relaxed structure and formation energy", "method": {"name": "r²SCAN", "program": "dft", "known_error": "On oxides and halides in our tests, it missed measured formation enthalpies by 0.07 eV per atom and volumes by 1% on average. Its competing phases and elements may have used any of our builds. Put on one zero, their energies agreed within 0.13 meV per atom in nine of ten, but about one magnetic run in fifty ended in another state."}, "notes": ["The hull is built from a list of measured and predicted phases of these elements, in the same method. Most of those were relaxed by a learned potential and then loosely by DFT, which in a few left the potential's cell as it was.", "In our tests the cohesive energies of 22 transition metals missed by 0.4 eV per atom on average, and a compound carries its elements' errors in proportion.", "A label such as Ca1 counts that element's sites, in the structure's order.", "Our list of phases has no other structure of this formula, so none was compared.", "The relaxed crystal is itself among the listed phases, one from the Materials Project.", "In our tests on thirteen oxides of pentavalent V, the gap in r²SCAN was from 13% narrower than the measured one to 30% wider, and more often wider."], "values": {"formation_energy_eV_per_atom": -3.228, "energy_above_hull_meV_per_atom": 4, "cohesive_energy_eV_per_atom": 5.96, "band_gap_eV": 4.21, "gap_is_direct": false, "least_direct_gap_eV": 4.23, "density_g_per_cm3": 3.25, "volume_Å3_per_atom": 13.01, "magnetic_order": "none", "dimensions_of_bonding": 3, "is_polar": false, "nearest_neighbours_Å": {"P–O": 1.53, "V–O": 1.69, "Ca–F": 2.3, "Ca–O": 2.31}, "neighbours": {"Ca1": "9 O (3 at 2.38, 3 at 2.45 and 3 at 2.82 Å)", "Ca2": "9 O (3 at 2.38, 3 at 2.45 and 3 at 2.90 Å)", "Ca3": "1 F at 2.35 Å and 6 O (3 at 2.37, 2 at 2.47 and 1 at 2.64 Å) [distorted CaFO₆ pentagonal bipyramid]", "Ca4": "1 F at 2.30 Å and 6 O (5 at 2.31 to 2.45 and 1 at 3.06 Å) [distorted CaFO₆ pentagonal bipyramid; 3 more O at 3.51 to 3.53 Å]", "V": "4 O (2 at 1.69, 1 at 1.70 and 1 at 1.72 Å) [VO₄ tetrahedron, angles 105 to 115°]", "P": "4 O (1 at 1.53, 2 at 1.54 and 1 at 1.55 Å)", "O1 and O2": "1 V at 1.70 to 1.72 Å and 3 Ca at 2.37 to 2.64 Å", "O3": "1 P at 1.55 Å and 3 Ca (1 at 2.39 and 2 at 2.45 Å)", "O4 and O6": "1 P at 1.53 to 1.54 Å and 3 Ca (2 at 2.37 to 2.45 and 1 at 2.82 to 3.06 Å)", "O5": "1 V at 1.69 Å and 3 Ca (1 at 2.31, 1 at 2.47 and 1 at 2.90 Å)", "F1": "3 Ca at 2.35 Å", "F2": "3 Ca at 2.30 Å"}, "shortest_distances_of_other_pairs_Å": {"Ca–P": 3.03, "Ca–V": 3.09, "Ca–Ca": 3.38}, "lowest_mixture_of_other_formulas": [{"formula": "Ca5(PO4)3F", "space_group": "P6_3/m", "share_of_atoms": 0.5, "formation_energy_eV_per_atom": -3.257, "structure_is_from": "the Materials Project"}, {"formula": "Ca5V3O12F", "space_group": "P-1", "share_of_atoms": 0.5, "formation_energy_eV_per_atom": -3.207, "structure_is_from": "the Materials Project"}], "energy_above_that_mixture_meV_per_atom": 4}, "structure": {"cell": {"a": 9.568, "c": 6.893}, "sites": [["Ca", "2g", 0, 0, 0.2507], ["Ca", "2h", "1/3", "2/3", 0.255], ["Ca", "3j", 0.4183, 0.0902, 0], ["Ca", "3k", 0.4203, 0.3217, 0.5], ["V", "3j", 0.0618, 0.6993, 0], ["P", "3k", 0.043, 0.3036, 0.5], ["O", "3j", 0.1826, 0.1577, 0], ["O", "3j", 0.1955, 0.4649, 0], ["O", "3k", 0.0731, 0.8657, 0.5], ["O", "3k", 0.1633, 0.4853, 0.5], ["O", "6l", -0.0023, 0.5746, 0.1947], ["O", "6l", 0.3185, 0.0682, 0.3204], ["F", "1e", "2/3", "1/3", 0], ["F", "1f", "2/3", "1/3", 0.5]], "relaxed_in": "r²SCAN", "before_relaxation": {"source": "a calculated one from the Materials Project", "space_group": "P-6", "cell": {"a": 9.692, "c": 6.989}, "sites": [["Ca", "2g", 0, 0, 0.2523], ["Ca", "2h", "1/3", "2/3", 0.2559], ["Ca", "3j", 0.4212, 0.0896, 0], ["Ca", "3k", 0.4219, 0.3267, 0.5], ["V", "3j", 0.065, 0.7025, 0], ["P", "3k", 0.0371, 0.3043, 0.5], ["O", "3j", 0.177, 0.1576, 0], ["O", "3j", 0.1934, 0.4677, 0], ["O", "3k", 0.0808, 0.8686, 0.5], ["O", "3k", 0.1537, 0.4871, 0.5], ["O", "6l", 0.0002, 0.5772, 0.1951], ["O", "6l", 0.3237, 0.0739, 0.3216], ["F", "1e", "2/3", "1/3", 0], ["F", "1f", "2/3", "1/3", 0.5]]}}, "notes_on_the_results": {"notes": ["DFT reaches this structure both by itself and after a learned potential has taken the relaxation's first steps. No distortion of lower symmetry was looked for, except any that an order of spins or orbitals brings, so the crystal may be unstable against one.", "Through its 6 to 9 O and 0 to 1 F, each Ca shares faces with 0 to 2 Ca, edges with 4 to 6 Ca, 0 to 3 V and 0 to 3 P, and corners with 0 to 6 Ca, 0 to 3 V and 0 to 3 P. Through its 4 O, V shares edges with 3 Ca, and corners with 6 Ca. Through its 4 O, P shares edges with 3 Ca, and corners with 6 Ca.", "The formation energy is relative to fcc Ca, bcc V, black P (measured enthalpies usually start from red P or else from white P, which lies higher), O₂ molecules and F₂ molecules.", "No moments survive from a start with parallel spins.", "The band gap is indirect, from M to H. The least direct gap lies at a point near k = (0.2, 0.07, 0). Here k is in the reciprocal axes of the conventional cell."]}, "run_times": {"relaxation_and_ground_state": ["The learned potential PET-OMat, first guess at the structure, which DFT may not use (42 atoms): 14 s on 4 vCPUs (AMD EPYC).", "r²SCAN single point, 3 runs (42 atoms): from 12 s (96 k-points) to 34 s (36 k-points, spin-polarised) on 16 vCPUs, summing to 69 s.", "r²SCAN relaxation, 2 runs (42 atoms, 6 steps): 13 s (12 k-points) and 16 s (36 k-points) on 16 vCPUs (AMD EPYC).", "r²SCAN single point with band energies, 2 runs (42 atoms, 36 k-points): 33 s (bands at 50 k-points) and 1.8 min (bands at 59 k-points) on 16 vCPUs.", "Together these used 65 vCPU-minutes."]}}